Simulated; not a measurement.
{"molecule": "Si2H5(NiPr2)", "what": "The cross section and rate for the ionisation of (diisopropylamino)disilane by electrons, with its polarisability, in the gas", "formula": "C6H19NSi2", "smiles": "CC(C)N(C(C)C)[SiH2][SiH3]", "about": "Each species is calculated as one molecule in vacuum, in its lowest form found. Molecules are chosen to fill series, and some have never been made.", "series": ["The ions of disilanes, in the gas"], "method": {"structure": "The lowest form found of the neutral, a singlet, from starts that the learned potential OrbMol-v2 proposed. It was relaxed in ωB97X-D3(BJ), in PySCF.", "cross_section": "The binary-encounter-Bethe (BEB) model of Kim and Rudd (Phys. Rev. A 50, 3954), a formula with no fitted constant, on the binding and kinetic energies of Hartree–Fock orbitals from PySCF 2.15.1. Those are in def2-TZVP. The level with the largest share (95%) of the orbital that ωB97X-D3(BJ)'s ion lacks is moved to ωB97M-V's vertical ionisation energy, as is any that lies above that, and the others keep Hartree–Fock's energies, which are often too deep. The rates depend strongly on those levels, so they're rougher than the peak. It's the total over all the ions that a collision gives, but leaves out excitation followed by autoionisation. Orbitals of like energies are listed together. Atoms beyond Ne have that basis uncontracted, and SBKJC core potentials, after Huo and Kim (Chem. Phys. Lett. 319, 576). Ionisation from those cores is left out.", "on_G₀W₀'s_levels": "The same sum, on ωB97X-D3(BJ)'s orbitals in that basis, with their binding energies from PySCF's G₀W₀ (density-fitted, by analytic continuation), and with no level moved. Each estimates a band of the photoelectron spectrum, without spin–orbit coupling, though beyond about 20 eV a real band often breaks up into satellites. Levels that DFT puts deeper than 40 eV only keep DFT's energies, and are marked so. A level's make-up is Löwdin's, in the free atoms' orbitals.", "dipole_and_polarisability": "ωB97M-V without its VV10 term, in PySCF, with all electrons in x2c-TZVPPall and diffuse functions. The polarisability is the electronic part alone, from the dipole in small static fields."}, "checks_against_measurements": ["On 13 measured peak cross sections of main-group molecules (etchants, CO2 and halides of Si, Ga, Ge and Sn), BEB on Hartree–Fock's levels is off by a mean of 1.54 Å² (20.6%), and it misses the limits that were set beforehand (20% in values, 50% in their differences, and 85% of those with the right sign). Its mean signed error is -9.8%, and its largest is 3.71 Å². Its differences between related molecules are 38% off, and 10 of the 11 that are clearly not zero have the right sign. On those 13, BEB on G₀W₀'s levels is off by 22.7%, and misses the limits too. On 7 more (alcohols, oxides of nitrogen and C2H2), which are too few to judge, the two are off by 12.5% and 20.6%, or 16.1% and 19.5% with a rough value for SiMe4.", "The rates, and the cross sections away from the peak, aren't checked.", "On 240 measured photoelectron bands up to 20 eV, of 50 small closed-shell molecules with no metal (matched in order), G₀W₀ is off by a mean of 0.24 eV (1.6%) and at most 1.0 eV, which passes the limit of 3% that was set beforehand. On 58 measured first bands of closed shells, many with heavy atoms, G₀W₀ is off by a mean of 0.15 eV (1.3%) and at most 0.5 eV, which passes the limit of 3% that was set beforehand. Radicals' aren't checked.", "On 16 measured polarisabilities (of hydrides, halides, three metallocenes and OsO4), ωB97M-V is off by a mean of 0.31 Å³ (3.6%), which passes the limit of 6% that was set beforehand, as do its trends. Its mean signed error is -2.2%, and its largest is 0.93 Å³. Its differences between related molecules are 11% off, and 23 of the 23 that are clearly not zero have the right sign."], "vertical_ionisation_energy_eV": {"ωB97M-V": 7.8, "PBE0-D3(BJ)": 7.58, "r²SCAN-D4": 7.46, "B2GP-PLYP-D3(BJ)": 7.76, "CCSD(T)": 7.86}, "Hartree–Fock_orbitals_[binding_eV,kinetic_eV,electrons]": [[9.1, 38.0, 2, "moved to the ionisation energy"], [11.3, 22.3, 2], [12.0, 31.9, 2], [12.5, 20.2, 2], [12.9, 19.3, 2], [13.0, 30.6, 4], [13.3, 17.1, 2], [13.8, 31.3, 4], [14.4, 28.5, 4], [14.7, 26.5, 2], [15.2, 28.1, 2], [15.7, 25.7, 2], [16.2, 27.8, 4], [16.8, 22.9, 2], [17.5, 24.6, 2], [18.4, 23.9, 2], [19.7, 16.3, 2], [21.2, 28.1, 2], [22.4, 33.7, 2], [25.4, 34.8, 4], [27.0, 39.1, 2], [28.9, 36.2, 2], [32.8, 43.6, 2], [305.6, 435.9, 12], [422.5, 601.8, 2]], "BEB_cross_section_Å²": {"8 eV": 0.0399, "10 eV": 0.477, "12 eV": 0.958, "15 eV": 3.17, "20 eV": 8.97, "30 eV": 17.7, "50 eV": 24.6, "70 eV": 25.8, "100 eV": 24.9, "200 eV": 19.4, "500 eV": 11.2, "1000 eV": 6.75}, "its_peak": {"eV": 72, "Å²": 25.8}, "BEB_rate_coefficient_for_Maxwellian_electrons_m³_per_s": {"kT = 2 eV": {"value": 7.1e-16, "with_the_methods'_highest_and_lowest_ionisation_energies": [6.9e-16, 8.3e-16]}, "kT = 3 eV": {"value": 5.1e-15, "with_the_methods'_highest_and_lowest_ionisation_energies": [5e-15, 5.5e-15]}, "kT = 5 eV": {"value": 3.3e-14, "with_the_methods'_highest_and_lowest_ionisation_energies": [3.3e-14, 3.4e-14]}, "kT = 10 eV": {"value": 1.8e-13, "with_the_methods'_highest_and_lowest_ionisation_energies": [1.7e-13, 1.8e-13]}}, "on_G₀W₀'s_levels": {"G₀W₀_levels_[binding_eV,kinetic_eV,electrons,make-up]": [[8.1, 41.3, 2, "59% N 2p"], [10.7, 20.0, 2, "57% Si 3p"], [11.3, 32.9, 2, "39% H 1s, 38% C 2p"], [11.9, 21.0, 2, "55% H 1s, 26% Si 3p"], [12.0, 31.1, 2, "45% C 2p, 41% H 1s"], [12.2, 27.5, 2, "46% C 2p, 37% H 1s"], [12.3, 23.2, 2, "43% H 1s, 32% C 2p"], [12.6, 17.3, 2, "50% H 1s, 36% Si 3p"], [12.9, 31.5, 4, "52% C 2p, 32% H 1s"], [13.3, 29.8, 2, "44% C 2p, 33% H 1s"], [13.7, 27.7, 4, "59% C 2p, 38% H 1s"], [14.3, 28.8, 2, "70% C 2p, 27% H 1s"], [14.8, 27.9, 4, "54% C 2p, 26% H 1s"], [15.0, 27.3, 2, "64% C 2p, 28% H 1s"], [15.6, 24.1, 2, "50% C 2p, 29% H 1s"], [16.2, 24.6, 2, "45% C 2p, 26% H 1s"], [16.9, 26.1, 2, "40% C 2p, 27% H 1s"], [17.9, 19.0, 2, "34% H 1s, 33% Si 3s"], [19.0, 25.4, 2, "25% H 1s, 25% Si 3s"], [20.0, 32.9, 2, "27% H 1s, 26% C 2s"], [22.4, 35.7, 4, "48% C 2s, 33% H 1s"], [23.4, 39.9, 2, "38% C 2s, 22% H 1s"], [25.0, 37.1, 2, "61% C 2s, 21% H 1s"], [27.8, 43.9, 2, "37% N 2s, 32% C 2s"], [279.7, 435.5, 12, "99% C 1s", "DFT's"], [391.5, 601.3, 2, "100% N 1s", "DFT's"]], "BEB_cross_section_Å²": {"10 eV": 0.352, "12 eV": 0.988, "15 eV": 4.14, "20 eV": 11.0, "30 eV": 20.6, "50 eV": 27.7, "70 eV": 28.8, "100 eV": 27.6, "200 eV": 21.3, "500 eV": 12.2, "1000 eV": 7.33}, "its_peak": {"eV": 68, "Å²": 28.8}, "BEB_rate_coefficient_for_Maxwellian_electrons_m³_per_s": {"kT = 2 eV": 7.6e-16, "kT = 3 eV": 6e-15, "kT = 5 eV": 3.9e-14, "kT = 10 eV": 2.1e-13}, "agreement": "Its first level, at 8.12 eV, is 4% above ωB97M-V's vertical ionisation energy. Its peak is 12% above that on Hartree–Fock's levels, and its rate at kT = 3 eV is 17% above theirs."}, "in_ωB97M-V": {"dipole_moment_D": 1.59, "mean_polarisability_Å³": 21.0}, "atoms_in_ωB97X-D3(BJ)_Å": "C 0.000 0.000 0.000; C 1.220 0.153 -0.912; C 0.820 0.331 -2.382; N 2.127 1.205 -0.437; C 1.647 2.592 -0.463; C 1.684 3.219 0.933; C 2.399 3.445 -1.490; Si 3.783 0.781 -0.254; Si 4.839 0.301 -2.286; H -0.630 -0.843 -0.327; H -0.626 0.907 -0.013; H 0.317 -0.181 1.038; H 1.790 -0.792 -0.846; H 0.207 -0.518 -2.725; H 1.711 0.393 -3.025; H 0.227 1.248 -2.529; H 0.591 2.558 -0.778; H 1.270 4.240 0.920; H 2.719 3.279 1.307; H 1.101 2.613 1.642; H 2.336 2.998 -2.493; H 1.987 4.466 -1.536; H 3.466 3.531 -1.224; H 3.893 -0.436 0.603; H 4.514 1.890 0.413; H 4.162 -0.839 -2.968; H 4.779 1.473 -3.205; H 6.270 -0.069 -2.097", "run_times": ["ωB97X-D3(BJ) relaxations of a neutral species, with its vibrations, and its single points in four functionals and with spin–orbit coupling, and its ions at that structure, its Hartree–Fock orbitals and its dipole in small fields, in PySCF (28 atoms): 1,574 s on 8 vCPUs (Intel Xeon).", "ωB97X-D3(BJ) single points of a neutral and its cation, with the neutral's Hartree–Fock orbitals and G0W0 levels, in PySCF (28 atoms): 437 s on 8 vCPUs (AMD EPYC)."]}